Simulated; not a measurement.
{"material": "amorphous Zn₆₅Ge₂₃Ga₁₂ oxide", "family": "amorphous oxide semiconductors", "design": {"base": "Zn", "second": "Ge", "second_percent": 23, "third": "Ga", "third_percent": 12, "fourth": null, "fourth_percent": 0}, "nominal_atomic_percent": {"Ga": 5.24, "Ge": 10.04, "O": 56.33, "Zn": 28.38}, "method": "The learned potential PET-MAD-S 1.6 cooled 6 melts of about 101 atoms (starting temperature 3000 to 3500 K) at 66 to 76 K/ps, with its pressure corrected to DFT's, to 45% of their starting temperature, and then to 300 K in a few ps. r²SCAN+rVV10 then relaxed each glass's atoms and volume at 0 K. Springs kept the hot anions from pairing. So fast a quench leaves more disorder than a real glass has, and the composition may really crystallise or unmix. VASP then calculated the cells in r²SCAN+rVV10 at one k-point, without spin. A cell counts as relaxed if no force is over 0.15 eV/Å. A learned potential proposes how the ions follow a strain or a field, and directions in which it slides are pinned. That can leave one cell's modulus a fifth too high. The moduli are Voigt's averages, an upper bound. Neighbours are counted within 1.32 times the cation's usual distance to its three nearest anions, and their means are over the cations. The mean bond length averages each kind of bond's median. The formation energy is from the elements' crystals and molecules, whose runs had their own cutoff and k-meshes, with no correction. The electrons' responses are plain r²SCAN's. ε∞ is from our DFT code, by perturbation theory on a 3×3×3 mesh, with the cells as VASP had relaxed them. The ions' part of κ is VASP's, with Born charges from a finite field at one k-point. The spectrum is VASP's, of independent electrons on a 3×3×3 mesh, with the empty bands raised by HSE06's shift. Tauc's line is fitted where α is 30,000 to 200,000 per cm, and no gap is given where it ends well below the cells' lowest transitions. The index is at 633 nm, from our DFT code's ε∞, with that spectrum's dispersion.", "check_against_measurements": {"summary": "Against measurements on dense films and bulk glasses of oxides and oxynitrides, this method's mean error, and its root-mean-square error in a change, were: density 1% low and 5% (45 cases); Young's modulus 18% low and 21% (29 cases); index 1% high and 3% (34 cases); dielectric constant κ 3% low and 37% (76 cases); Tauc gap 13% low and 23% (31 cases, and 1 with no value). Over amorphous materials of all sorts, they were 1% high and 2% for 50 bond lengths, and 1% high and 13% for 53 coordination numbers. No formation energy or thermal conductivity was compared. Those cases had ε∞ from VASP's finite field at one k-point, so the index and κ with our DFT code's ε∞ haven't been compared with measurements.", "properties": {"density": {"bar": "met", "least_change_taken_as_resolved": "12%"}, "Young's modulus": {"bar": "missed, with an error in a change of 21% (23% among films), against a bar of 11% and 64% for predicting no change", "least_change_taken_as_resolved": "26%"}, "refractive index": {"bar": "missed, with an error in a change of 4.1% among films, against a bar of 3.5% and 19% for predicting no change", "least_change_taken_as_resolved": "7%"}, "dielectric constant κ": {"bar": "missed, with an error in a change of 37% (45% among films), against a bar of 15% and 90% for predicting no change", "least_change_taken_as_resolved": "57%"}, "mean bond length": {"bar": "missed, with an error in a change of 2.7% among films, against a bar of 2% and 22% for predicting no change", "least_change_taken_as_resolved": "4%"}, "mean coordination number": {"bar": "missed, with an error in a change of 13% (15% among films), against a bar of 10% and 69% for predicting no change", "least_change_taken_as_resolved": "17%"}}}, "density_g_per_cm3": {"mean": 5.121, "standard_error": 0.036, "cells": 6}, "youngs_modulus_gpa": {"mean": 83.845, "standard_error": 2.036, "cells": 6}, "refractive_index": {"mean": 1.959, "standard_error": 0.004, "cells": 4}, "static_dielectric_constant": {"mean": 10.963, "standard_error": 0.26, "cells": 4}, "mean_coordination": {"mean": 4.238, "standard_error": 0.017, "cells": 6}, "mean_bond_length_angstrom": {"mean": 1.925, "standard_error": 0.001, "cells": 6}, "formation_energy_ev_per_atom": {"mean": -1.683, "standard_error": 0.008, "cells": 6}, "reuss_lower_bound_on_youngs_modulus_gpa": 78.588, "neighbours": {"Ga": {"O": {"number": 4.188, "median_distance_angstrom": 1.867}}, "Ge": {"O": {"number": 4.197, "median_distance_angstrom": 1.77}}, "O": {"Ga": {"number": 0.392, "median_distance_angstrom": 1.867}, "Ge": {"number": 0.749, "median_distance_angstrom": 1.77}, "Zn": {"number": 2.143, "median_distance_angstrom": 1.989}}, "Zn": {"O": {"number": 4.262, "median_distance_angstrom": 1.989}}}, "notes_on_the_results": {"remarks": ["HSE06's highest filled and lowest empty levels at Γ, which may be a defect's, lie 2.93, 2.65, 2.77, 3.19 eV apart in the cells. It puts the six levels on each side of the gap 1.32 eV further apart, on average, than r²SCAN does.", "No Tauc gap is given, since the fitted line ends below the cells' lowest transitions.", "The cells' own indices are 1.971, 1.956, 1.958, 1.951, and those cells' mean density is 5.166 g/cm³."]}, "run_times": ["r²SCAN response to a field in our DFT code, 4 runs (101 to 103 atoms): 28 to 30 s each on one H100."]}